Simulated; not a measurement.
{"formula": "Mg4Mn5Te3O18", "space_group": "C2/c", "property": "band gap", "method": {"name": "HSE06, without phonons or spin–orbit coupling, but for the values that name the coupling", "program": "dft", "known_error": "In our tests on eight chalcogenides of divalent manganese, HSE06 missed the measured gap by 0.3 eV on average, and was about 1 eV too narrow in the one oxide."}, "notes": ["Excitations within a partly filled d shell can absorb light far below this gap.", "That is with the moments along c, and is only an estimate, since a magnet's band edges may be other states in the two methods.", "The remaining notes are on the crystal's structure and ground state.", "r²SCAN+U can choose the wrong magnetic order, or give one to a crystal that really has none."], "values": {"band_gap_eV": 2.62, "gap_type": "direct", "valence_top_at": "Γ", "conduction_bottom_at": "Γ", "least_direct_gap_eV": 2.62, "band_gap_with_spin_orbit_eV": 2.62, "sizes_of_the_largest_moments_within_atomic_spheres_μB": {"Mn": 4.13}}, "structure": {"cell": {"a": 15.186, "b": 8.923, "c": 10.546, "beta": 92.18}, "sites": [["Mg", "8f", 0.0262, 0.3496, 0.0526], ["Mg", "8f", 0.2038, 0.143, 0.9269], ["Mn", "4e", 0, 0.801, 0.25], ["Mn", "8f", 0.1409, 0.14, 0.2533], ["Mn", "8f", 0.1605, 0.2656, 0.5581], ["Te", "4a", 0, 0, 0], ["Te", "8f", 0.1631, 0.4994, 0.8063], ["O", "8f", 0.0651, 0.1619, 0.4244], ["O", "8f", 0.0723, 0.0281, 0.6509], ["O", "8f", 0.0754, 0.1602, 0.9435], ["O", "8f", 0.0758, 0.4945, 0.4344], ["O", "8f", 0.1033, 0.3418, 0.7162], ["O", "8f", 0.1043, 0.3515, 0.2022], ["O", "8f", 0.2223, 0.3383, 0.3934], ["O", "8f", 0.2366, 0.3547, 0.9016], ["O", "8f", 0.2537, 0.4877, 0.6806]], "relaxed_in": "r²SCAN+U (U = 1.7 eV on Mn)", "starting_structure": "a calculated one from the Materials Project"}, "ground_state": {"method": "r²SCAN+U", "program": "dft", "energy_above_hull_meV_per_atom": 44, "band_gap_eV": 1.69, "band_gap_with_spin_orbit_eV": 1.7, "magnetic_order": "antiferromagnetic"}, "notes_on_the_results": {"notes": ["Spin–orbit coupling doesn't change the gap in r²SCAN+U on this structure, and so is taken not to change HSE06's."]}, "run_times": {"this_property": ["HSE06 single point with band energies (60 atoms, 9 k-points, bands at 6 k-points, spin-polarised): 2.7 min on 32 vCPUs (Intel Xeon)."]}}